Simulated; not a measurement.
{"formula": "Na5FeCl8", "space_group": "Cmmm", "property": "electric field gradients and quadrupole couplings", "method": {"name": "r²SCAN+U+rVV10 (U = 2.5 eV on Fe)", "program": "dft", "known_error": "In our tests on 74 crystals, none a known magnet or with a U, 83 quadrupole couplings lay typically 10% from the measured ones, but small ones can be far off, and in four salts with nearly degenerate d orbitals Fe's Mössbauer splittings were mostly 1.6 to 3 times too large."}, "notes": ["The gradients are for atoms at rest. Vzz is the tensor's principal value of largest size. A coupling is the size of eQVzz/h, for the isotope's tabulated quadrupole moment Q (Stone, IAEA, INDC(NDS)-0833, 2021). A site's number counts its element's sites in the structure's order.", "The gradients are those of the magnetic state, whose order, uneven filling of the orbitals or slight distortion can give a site a gradient or an asymmetry that the structure's symmetry forbids. Where it makes a site's atoms differ, the largest is given. An NQR line leaves out the hyperfine field of that order, which would split it.", "The remaining notes are on the crystal's structure and ground state.", "In our tests on five chlorides and bromides, the gap in r²SCAN with a U was up to 1.5 eV too narrow.", "r²SCAN+U+rVV10 can choose the wrong magnetic order, or give one to a crystal that really has none."], "values": {"sites": {"Na1": {"Vzz_1e21_V_per_m2": 0.65, "asymmetry": 0.7, "isotope": "23Na", "quadrupole_coupling_size_MHz": 1.64, "highest_NQR_line_MHz": 0.887}, "Na2": {"Vzz_1e21_V_per_m2": 0.2, "asymmetry": 0.45, "isotope": "23Na", "quadrupole_coupling_size_MHz": 0.506, "highest_NQR_line_MHz": 0.262}, "Fe": {"Vzz_1e21_V_per_m2": 2.26, "asymmetry": 0.02}, "Cl1": {"Vzz_1e21_V_per_m2": -1.41, "asymmetry": 0.12, "Vzz_axis": "along b (towards a neighbouring Na)", "isotope": "35Cl", "quadrupole_coupling_size_MHz": 2.78, "highest_NQR_line_MHz": 1.39}, "Cl2": {"Vzz_1e21_V_per_m2": 8.32, "asymmetry": 0.01, "Vzz_axis": "along b (towards a neighbouring Fe)", "isotope": "35Cl", "quadrupole_coupling_size_MHz": 16.4, "highest_NQR_line_MHz": 8.21}, "Cl3": {"Vzz_1e21_V_per_m2": 9.79, "asymmetry": 0.3, "Vzz_axis": "towards a neighbouring Fe", "isotope": "35Cl", "quadrupole_coupling_size_MHz": 19.3, "highest_NQR_line_MHz": 9.82}}}, "structure": {"cell": {"a": 7.765, "b": 10.97, "c": 7.827}, "sites": [["Na", "2a", 0, 0, 0], ["Na", "8m", 0.25, 0.25, 0.2424], ["Fe", "2d", 0, 0, 0.5], ["Cl", "4i", 0, 0.2488, 0], ["Cl", "4j", 0, 0.2223, 0.5], ["Cl", "8o", 0.2197, 0, 0.2845]], "relaxed_in": "r²SCAN+U+rVV10 (U = 2.5 eV on Fe)", "starting_structure": "a calculated one, made by putting other elements into a structure from the Materials Project or the Crystallography Open Database and relaxing it with the learned potential PET-OMat"}, "ground_state": {"method": "r²SCAN+U+rVV10", "program": "dft", "energy_above_hull_meV_per_atom": 9, "magnetic_order": "antiferromagnetic"}, "notes_on_the_results": {"notes": ["By Löwdin's projections, Cl1's p orbital along the axis of Vzz holds 1.95 electrons, and the two across it 1.92 each on average; Cl2's p orbital along the axis of Vzz holds 1.80 electrons, and the two across it 1.93 each on average; Cl3's p orbital along the axis of Vzz holds 1.78 electrons, and the two across it 1.93 each on average. These counts move charge from anions to cations, so they compare only between sites with like neighbours, and to about 0.03 electron. In our tests an imbalance of under 0.2 electron followed the gradient poorly."]}, "run_times": {"this_property": ["r²SCAN+U+rVV10 single point with electric field gradients (28 atoms, 64 k-points, spin-polarised): 49 s on 16 vCPUs (Intel Xeon).", "r²SCAN+U+rVV10 single point (28 atoms, 64 k-points, spin-polarised): 84 s on 16 vCPUs (Intel Xeon).", "Together these used 35 vCPU-minutes."]}}